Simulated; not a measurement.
{"formula": "CsCuBrCl", "space_group": "Cmcm", "property": "spin–orbit splittings at the band edges", "method": {"name": "r²SCAN with spin–orbit coupling", "program": "dft", "known_error": "In our tests on 11 semiconductors with no atom heavier than tellurium, r²SCAN's split-off energies were typically 5% under the measured ones (in Carrier and Wei, arXiv:cond-mat/0403409), while its gaps are usually too narrow, and its spin splittings have had only one test against measurement (Sakano et al., arXiv:1205.3005)."}, "notes": ["The bands, and so the gap, were made self-consistent with spin–orbit coupling, with no atom moved.", "The crystal has an inversion, which with time reversal keeps every level twofold, so no band's spins are split.", "Coordinates of k are in the reciprocal axes of the conventional cell.", "The remaining notes are on the crystal's structure and ground state.", "r²SCAN binds monovalent Cu in halides too weakly against divalent Cu and the metal, by 0.3 to 0.5 eV for each Cu atom in our tests against measurement. So it makes the real CuCl, CuBr and CuI unstable, and halides with less Cu too stable.", "r²SCAN+rVV10 puts Cu's and Ag's filled d levels too high, so such a compound's gap is typically 1 to 2 eV too narrow, and can close."], "structure": {"cell": {"a": 4.221, "b": 15.273, "c": 7.292}, "sites": [["Cs", "4c", 0, 0.3708, 0.25], ["Cu", "4c", 0, 0.0973, 0.25], ["Br", "4c", 0, 0.6785, 0.25], ["Cl", "4a", 0, 0, 0]], "relaxed_in": "r²SCAN+rVV10", "starting_structure": "a calculated one, made by putting other elements into a structure from the Materials Project or the Crystallography Open Database and relaxing it with the learned potential PET-OMat"}, "values": {"r²SCAN_gap_without_the_coupling_eV": 2.05, "r²SCAN_gap_with_the_coupling_eV": 2.04, "valence_top_at": "zone-boundary point k = (0, 1, 0)", "conduction_bottom_at": "Γ", "valence_spin_splitting_meV": 0, "valence_spin_splitting_coefficient_α_eV_Å": 0, "conduction_spin_splitting_meV": 0, "conduction_spin_splitting_coefficient_α_eV_Å": 0}, "ground_state": {"method": "r²SCAN+rVV10", "program": "dft", "energy_above_hull_meV_per_atom": 20, "magnetic_order": "none"}, "notes_on_the_results": {"notes": ["Without the coupling, the valence edge at the zone-boundary point k = (0, 1, 0) has three levels within 140 meV. With it, the second pair of levels there lies 111 meV lower than the first, and the third 176 meV lower. The closest fit to one threefold level has a split-off energy of 80 meV. That doesn't count as a value, since without the coupling another level lies only 272 meV beyond them, and may be among those pairs.", "Without the coupling, the conduction edge isn't a threefold level that lies clear of the other bands, so it gets no split-off energy."]}, "run_times": {"this_property": ["r²SCAN single point, 2 runs (8 atoms): 9 s (160 k-points) and 13 s (48 k-points) on 4 vCPUs (Intel Xeon).", "r²SCAN single point with band energies, 2 runs (8 atoms, 48 k-points): 10 s (bands at 8 k-points) and 18 s (bands at 71 k-points) on 4 vCPUs (Intel Xeon).", "r²SCAN+SOC single point with band energies (8 atoms, 48 k-points, with a search for the band edges over many further k-points): 14 s on 16 vCPUs (Intel Xeon).", "Together these used 7.1 vCPU-minutes."]}}